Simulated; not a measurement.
{"formula": "Zr3C2O", "space_group": "C2/m", "property": "phonon-limited electrical resistivity", "method": {"name": "Harmonic phonons and their coupling to the electrons by linear response in r²SCAN, without spin–orbit coupling, and then the Boltzmann equation, whose result our own script scales to the converged plasma energy", "program": "dft", "known_error": "In our tests it gave 0.35 to 1.6 times the measured resistivities of 37 compounds, and typically 0.85 times."}, "notes": ["The mesh of phonons stands for a supercell 11 Å wide. The electrons' smearing of 0.4 eV, with which the phonons were calculated, can hide a weak charge-density wave. For the sums over the Fermi surface, the phonons and their coupling were interpolated onto a much denser mesh.", "The resistivity that is given without an axis is the inverse of the conductivity's mean over directions, the mean free path is a mean too, and the plasma energy a root mean square.", "In our tests on 20 superconductors, λ in r²SCAN was typically 1.5 times the value inferred from experiment."], "caution": "Some of these results are doubtful; see the notes after them.", "values": {"resistivity_300K_microohm_cm": 18, "principal_resistivity_300K_microohm_cm": [16, 17, 20], "directions_of_principal_resistivity": ["at 32° to a", "at 1° to b", "at 12° to c"], "resistivity_rise_300K_percent_per_K": 0.46, "resistivity_77K_microohm_cm": 1.2, "resistivity_of_8nm_wire_along_best_of_three_axes_300K_microohm_cm": 34, "current_weighted_mean_free_path_300K_nm": 8.5, "drude_lifetime_300K_fs": 11, "electronic_thermal_conductivity_by_wiedemann_franz_300K_W_per_m_K": 42, "plasma_energy_eV": 4.9, "principal_plasma_energy_eV": [4.6, 5.1, 5.1], "directions_of_principal_plasma_energy": ["at 13° to c", "at 1° to b", "at 32° to a"], "root_mean_square_fermi_speed_1e6_m_per_s": 0.67, "states_of_both_spins_at_fermi_level_per_eV_per_atom": 0.27, "electron_phonon_coupling_lambda": 0.42, "transport_electron_phonon_coupling": 0.46, "phonon_energy_below_which_half_of_the_transport_coupling_lies_meV": 32, "phonon_energy_below_which_half_of_the_resistivity_at_77K_lies_meV": 22}, "structure": {"cell": {"a": 5.722, "b": 9.909, "c": 5.741, "beta": 109.5}, "sites": [["Zr", "4i", 0.2619, 0, 0.7567], ["Zr", "8j", 0.2491, 0.3382, 0.7628], ["C", "2a", 0, 0, 0], ["C", "2d", 0, 0.5, 0.5], ["C", "4g", 0, 0.334, 0], ["O", "4h", 0, 0.1661, 0.5]], "relaxed_in": "r²SCAN", "starting_structure": "a guess, made by putting other elements into another crystal's structure, and relaxing or resizing it with learned potentials"}, "ground_state": {"method": "r²SCAN", "program": "dft", "energy_above_hull_meV_per_atom": 0, "magnetic_order": "none"}, "notes_on_the_results": {"notes": ["In μΩ cm, the resistivity is 1207 times the transport coupling, λ_tr, over the square of the plasma energy in eV, times 0.80 for how fully 300 K excites the phonons, and times 0.96 for the rest: the current favours the states that scatter least, and the bands change within kT of the Fermi level. The rise with temperature and the value at 77 K are by Ziman's formula, which at 77 K lay 10 to 80% above the full Boltzmann equation in our tests.", "The wire is a square one along b, the best of three directions at right angles, whose walls scatter every electron diffusely. Wires in other directions may differ: in our two tests on cubic metals, they gave up to 7% more in NiAl, and about twice as much in ReO₃.", "The mean free path isn't scaled to the converged plasma energy, and its convergence with the mesh for the Fermi surface wasn't checked. With an eighth of the points on the mesh for the Fermi surface, the resistivity comes out within 1%, and the wire's differs by under 1%. The full mesh's density of states is within 3% of the converged one. The phonons' own mesh wasn't refined. At q = (0, 0, 0.5), q = (0, 1, 0.5) and q = (0.5, 0.5, −0.5) in the reciprocal axes of the cell that is given, where a distortion would double the primitive cell, the phonons are merely interpolated, so an instability there could be missed."]}, "run_times": {"this_property": ["r²SCAN single point (12 atoms, 63 k-points): 9 s on 4 vCPUs (Intel Xeon).", "r²SCAN single point (12 atoms, 576 k-points): 8 s on 16 vCPUs (Intel Xeon).", "r²SCAN relaxation (12 atoms, 256 k-points, 3 steps): 6 s on 16 vCPUs (AMD EPYC).", "r²SCAN DFPT electron–phonon coupling with its ground state, Boltzmann resistivity and Eliashberg equations (12 atoms, 216 k-points, 8-point q-mesh, 4,096-point fine k- and q-mesh): 62 min on 60 vCPUs (Intel Xeon).", "Together these used 63 vCPU-hours."]}}